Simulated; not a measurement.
{"formula": "RbNiIO6", "space_group": "P312", "property": "electric field gradients and quadrupole couplings", "method": {"name": "r²SCAN", "program": "our DFT code", "known_error": "In our tests on 74 crystals, 83 quadrupole couplings of various elements lay typically 10% from the measured ones, and within 25% four times in five, though small ones can be far off."}, "notes": ["The gradients are for atoms at rest. Vzz is the tensor's principal value of largest size. A coupling is the size of eQVzz/h, for the isotope's tabulated quadrupole moment Q (Stone, IAEA, INDC(NDS)-0833, 2021).", "Spin–orbit coupling is left out, which can move the gradients at and beside I. In our tests it moved some heavy elements' by next to nothing, and Bi's in Bi₂Se₃ by over half.", "The gradient at Ni is less sure than the known error says. In our repeats of gradients over 0.3 × 10²¹ V/m² that passed our other checks, our DFT code's and VASP's sizes differed by over a quarter at 17 of 48 sites of Ni and 12 of 44 of Ir, against 4% of all others.", "The remaining notes are on the crystal's structure and ground state.", "The gap in r²SCAN is typically 20 to 30% too narrow, by our tests."], "structure": {"cell": {"a": 4.959, "c": 6.449}, "sites": [["Rb", "1a", 0, 0, 0], ["Ni", "1d", "1/3", "2/3", 0.5], ["I", "1f", "2/3", "1/3", 0.5], ["O", "6l", 0.0029, 0.3776, 0.6634]], "relaxed_in": "r²SCAN", "starting_structure": "a calculated one from the Alexandria database"}, "values": {"sites": {"Rb": {"Vzz_1e21_V_per_m2": -8.69, "asymmetry": 0.0, "isotope": "87Rb", "quadrupole_coupling_size_MHz": 28.0, "highest_NQR_line_MHz": 14.0}, "Ni": {"Vzz_1e21_V_per_m2": 1.64, "asymmetry": 0.0, "isotope": "61Ni", "quadrupole_coupling_size_MHz": 6.41, "highest_NQR_line_MHz": 3.21}, "I": {"Vzz_1e21_V_per_m2": 3.69, "asymmetry": 0.0, "Vzz_axis": "along c", "isotope": "127I", "quadrupole_coupling_size_MHz": 61.3, "highest_NQR_line_MHz": 18.4}, "O": {"Vzz_1e21_V_per_m2": -14.1, "asymmetry": 0.72, "isotope": "17O", "quadrupole_coupling_size_MHz": 8.72, "highest_NQR_line_MHz": 2.42}}}, "ground_state": {"method": "r²SCAN", "program": "our DFT code", "energy_above_hull_meV_per_atom": 3, "magnetic_order": "none"}, "notes_on_the_results": {"notes": ["By Löwdin's projections, I's p orbital along the axis of Vzz holds 0.82 electrons, and the two across it 0.83 each on average. These counts move charge from anions to cations, so they compare only between sites with like neighbours, and to about 0.03 electron. In our tests an imbalance of under 0.2 electron followed the gradient poorly."]}, "run_times": {"this_property": ["Our DFT code, r²SCAN single point with electric field gradients (9 atoms, 294 k-points): 11 s on 4 vCPUs (AMD EPYC).", "Our DFT code, r²SCAN single point (9 atoms, 294 k-points): 11 s on 4 vCPUs (AMD EPYC).", "Together these used 88 vCPU-seconds."]}}